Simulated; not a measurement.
{"formula": "Cu2NiAl", "space_group": "Pmmn", "property": "orbital make-up of the electronic states", "method": {"name": "r²SCAN, with Löwdin's projections of the states", "program": "our DFT code", "known_error": "In our tests on 61 crystals, our DFT code and VASP agreed within 0.05 eV on a centre and 1 point on a share nine times in ten, but another choice of orbitals often changes a share by 10 to 60% of itself, and typically moves a centre by 0.1 eV, or by 0.3 for an early metal's d and 0.7 for a metal's p."}, "notes": ["Our DFT code projects the states on free atoms' orbitals, made orthogonal by Löwdin's method, and our own script averages over energy, so counts and shares are approximate.", "A shell's centre is the mean energy of the middle 80% of its filled states, over all its element's atoms, and its marks are the means around their 10% and 90% points. Its count includes its share of the bonds, so a formally empty shell has one too.", "Energies are from the Fermi level, and states are counted down to −12 eV, or −17 for Al 3p. A shell may have gaps between its marks, so its centre is a mean and needn't be a level. Weight in a distant band can pull a mark far out, and the centre too.", "Densities of states are of both spins, and are converged to about 5%, except beside narrow peaks and in dips. Those at the Fermi level are averaged over about 0.1 eV, so beside a steep edge they take in its tail.", "The rest of the states lies in shells that aren't named, such as most elements' outer s, or in no orbital, as between the atoms. Most metals' empty p shells aren't projected on, so their neighbours' counts and shares take in part of that weight."], "caution": "The crystal's structure or ground state is in some doubt; see the notes after the results.", "values": {"filled_shells": {"Cu 3d": {"electrons_per_atom": 9.7, "centre_eV": -3.45, "lower_mark_eV": -4.8, "upper_mark_eV": -2.0}, "Ni 3d": {"electrons_per_atom": 9.0, "centre_eV": -1.78, "lower_mark_eV": -3.8, "upper_mark_eV": -0.8}, "Al 3p": {"electrons_per_atom": 2.7, "centre_eV": -4.11, "lower_mark_eV": -7.5, "upper_mark_eV": -0.8}}, "states_at_the_fermi_level_per_eV_per_atom": 0.37, "mean_states_per_eV_per_atom_in_ranges_from_the_fermi_level": {"−1.5 to 0 eV": 1.06, "−0.3 to 0 eV": 0.4, "0 to 0.3 eV": 0.34, "0 to 1.5 eV": 0.29}, "shares_at_the_fermi_level_percent": {"Ni 3d": 36, "Al 3p": 25, "Cu 3d": 14, "the rest": 26}, "states_at_the_fermi_level_per_eV_per_atom_of_its_element": {"Cu 3d": 0.1, "Ni 3d": 0.53, "Al 3p": 0.37}}, "structure": {"origin_choice": 2, "cell": {"a": 4.118, "b": 5.014, "c": 4.506}, "sites": [["Cu", "4e", 0.25, 0.0004, 0.1569], ["Ni", "2a", 0.25, 0.25, 0.6578], ["Al", "2b", 0.25, 0.75, 0.6531]], "relaxed_in": "r²SCAN", "starting_structure": "a calculated one from the Open Quantum Materials Database"}, "ground_state": {"method": "r²SCAN", "program": "our DFT code", "energy_above_hull_meV_per_atom": 60, "magnetic_order": "none"}, "notes_on_the_results": {"notes": ["Within 1.5 eV of the Fermi level the density of states, per eV and atom and averaged over about 0.1 eV, is highest (2.48) at −1.20 eV. It stays above half of that from −1.88 to −1.02 eV, which reaches beyond those 1.5 eV. Within 1.5 eV of the Fermi level it is lowest (0.22) at the upper end of that range.", "The remaining notes are on the crystal's structure and ground state.", "Another structure of this formula, one from Alexandria in space group P4/mmm, lies 7 meV per atom below the crystal."]}, "run_times": {"this_property": ["Our DFT code, r²SCAN single point with density of states (8 atoms, 504 k-points, 3,120-point k-mesh for the density of states): 22 s on 16 vCPUs (Intel Xeon)."]}}